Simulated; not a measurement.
{"film": "amorphous In–Zn oxide (In:Zn = 2:1)", "defect": "an added water molecule", "series": "Water molecules in amorphous In–Zn oxide (In:Zn = 2:1), from site to site", "method": "Plane-wave PAW DFT in our DFT code, at the one k-point (¼, ¼, ¼) and at the film's own fixed lattice. r²SCAN found the structures, with the middle of a smooth cutoff at 330 eV in the searches and then at 540 eV. HSE06, DD-PBE0 and HISS are single points at those structures, at 510 eV. DD-PBE0 has 1/ε∞ = 0.246 of exact exchange, by the film's calculated ε∞, and HISS is a double range-separated hybrid. An even number of electrons was relaxed without spin, and then tested for a lower magnetic state in r²SCAN, but not in the hybrids. \"HSE06, relaxed\" is no single point, but has each structure converged again in HSE06. At each charge DFT relaxed starting structures about the site. Where a first round of those gave a form of the wanted sort, with an even number of electrons, a learned potential proposed more. The lowest form of that sort was taken, which needn't be the lowest in the cell. Where hops were searched, it then settled, step by step, into any lower minimum that it reaches with its charge kept, either over less than 0.2 eV or, if that minimum is no hop away, by a way no higher than its lowest hop. The film wasn't annealed about it. Only the neutral molecule was searched, whole or split into two hydroxyls. For those, each H in turn was also tried on every O within 6 Å of the chosen one, so they needn't be neighbours. The first starts lay within about 3.5 Å of the chosen O, and were followed wherever they relaxed to. No dispersion correction was added, which would lower a molecule's energy in the film. Its turning and rattling are treated as harmonic vibrations, which is crude in a wide void. A formation energy counts from the free molecule at rest. The edges are from a 2×2×2 mesh through Γ. Electrons that spread over more than a quarter of the atoms are the band's, and give no value. Atoms' charges and spins, lengths and harmonic wavenumbers are r²SCAN's, the last with all but the defect's own atoms held. A free energy adds the ideal gases, those atoms' modes and an O₂'s spin states, less the chosen O's three modes for each O of the film that those atoms include or replace, and no other change in the film's vibrations or edges. To see whether the glass itself had relaxed, each of r²SCAN's forms was undone and relaxed, which can miss a gain. A form one hop away wasn't, and may include one. It's the end of a hop that was recorded, and others may end lower. In, Ga and Zn count as bonded to O, F or N within 2.65, 2.35 and 2.5 Å, and to Cl within 0.35 more. Two anions are bonded within 2.1 Å, or 2.3 with Cl. A metal's count of O leaves out an added O₂. Its bond to O is broken or made if it passes that length by 0.15 Å on both sides. Coordinates are in Å from the middle of the defect's anions, or from the O that has most of a lone hole, as are a form's distances to the chosen site and to other forms. The film's change leaves out any atom that is added or taken out, with its bonds.", "film's_making": "The film is modelled by 8 cubic, periodic and stoichiometric cells of 168 atoms, with no surface and no hydrogen of their own. A learned potential cooled each from a melt, at 30 K/ps from 1,900 to 700 K, at no pressure. Most compositions were cooled more slowly, but those like this one then tend to crystallise. r²SCAN relaxed the cells to zero pressure, though a cube keeps a shear stress of about 1 GPa, and aged them: it put a vacancy (neutral, and +2) or a proton at each O, or a hydride beside each metal atom, relaxed, undid that and relaxed again, and kept any form that was over 0.04 eV lower with no O–O or metal–metal bond. A wider search can still find lower ones. A sputtered or ALD film isn't made so, and its structure may differ.", "known_errors": "At 30 sites of ten such defects in three compositions, r²SCAN's search was repeated with up to twice the starts and other random shakes. Of their 55 forms, 51 kept their energy within 0.05 eV. The other four differed by 0.3 to 0.5 eV (20 to 35% of r²SCAN's mean gap), two each way, so a search can miss a lower form. In cells four times as large, relaxed again in r²SCAN at the lower cutoff and with no new search, 55 formation energies moved by 0.13 eV, and 39 levels by 0.12 (root mean squares; both about 9% of that gap). Those of charged added O, of two holes and of two trapped electrons moved by up to 0.5. At the same structures, 16 r²SCAN levels differed in VASP by 0.04 eV, and 47 formation energies by 0.08 (root mean squares; 3 and 6% of that gap).", "lab_check": "No energy or level of this defect in an amorphous film was compared with a measurement, so those and their trends with composition are unchecked. In crystals, the enthalpies of making Zn(OH)₂, GaOOH and In(OH)₃ from their metals' oxides and water vapour were compared with measured ones, at 298 K and with r²SCAN's harmonic modes. HSE06's were 20% off (0.14 eV for each H₂O; a root mean square), within our bar of 0.2 eV, DD-PBE0's 19%, HISS's 18% and r²SCAN's 6%. HSE06's changes between metals were off by 97% of the measured changes (0.2 eV), which misses our bar of 50%, mostly as it binds GaOOH's water too weakly. The other hybrids' were about as far off, and r²SCAN's by 25%.", "cell": {"atoms": "In48 Zn24 O96", "side_Å": 13.05, "film's_density_g/cm³": 6.48}, "site": "cell 1, site 114, an O that was chosen beside its cell's widest void", "cell's_gap_eV": {"r²SCAN": 0.94, "HSE06": 1.98, "DD-PBE0": 2.62, "HISS": 2.84, "HSE06, relaxed": 2.05}, "charges": [{"charge": "0", "starting_structures": "165", "it_is": "two hydroxyls", "its_anions": [{"atom": "O", "its_metals_(and_how_many_O_each_has)": "In at 2.20 Å (5 O), In at 2.31 Å (5 O), In at 2.40 Å (6 O)", "Bader_charge_e": -1.29}, {"atom": "O", "its_metals_(and_how_many_O_each_has)": "Zn at 2.02 Å (4 O), In at 2.26 Å (6 O)", "Bader_charge_e": -1.26}], "hydrogen": [{"nearest_O_Å": 0.964, "next_O_Å": 2.54, "between_those_O_Å": 2.98, "nearest_O's_metals": "Zn at 2.02 Å (4 O), In at 2.26 Å (6 O)", "other_H_Å": 2.45, "Bader_charge_e": 0.57}, {"nearest_O_Å": 0.984, "next_O_Å": 1.7, "between_those_O_Å": 2.62, "nearest_O's_metals": "In at 2.20 Å (5 O), In at 2.31 Å (5 O), In at 2.40 Å (6 O)", "other_H_Å": 2.45, "Bader_charge_e": 0.62}], "from_the_chosen_site_Å": 3.13, "film's_change": {"furthest_move": "Zn by 0.50 Å", "bonds_broken": "2 Zn–O"}, "atoms_within_3.5_Å_xyz": "H 0.23 -0.39 -0.05; O 1.21 -0.50 -0.07; O -1.21 0.50 0.07; H -1.57 1.05 0.78; In 1.44 1.78 0.19; O 0.02 0.46 -2.59; Zn -1.65 1.30 -1.73; In -2.52 -1.33 -0.16; In 2.06 -1.01 1.89; O 1.82 1.03 2.19; In 2.18 -0.31 -2.26; O -1.22 -2.55 -1.39; O -1.73 -1.89 1.87; O 0.07 2.94 1.22; Zn -0.93 -1.19 -2.87; O 2.63 1.58 -1.48; O -2.65 -0.34 -2.17", "its_own_atoms'_wavenumbers_cm⁻¹": [3768, 3370, 998, 877, 742, 565, 425, 375, 318, 293, 265, 203], "formation_energy_eV": {"r²SCAN": -1.52, "HSE06": -1.22, "DD-PBE0": -1.24, "HISS": -1.41, "HSE06, relaxed": -1.22}, "to_add_for_a_free_energy_eV": {"against": "0.01 bar of H₂O", "100 °C": 0.82}, "lowest_form_of_the_other_sort": {"it_is": "a whole molecule", "its_anions": [{"atom": "O", "its_metals_(and_how_many_O_each_has)": "In at 2.30 Å (6 O), In at 2.60 Å (6 O)", "Bader_charge_e": -1.3}], "hydrogen": [{"nearest_O_Å": 1.009, "next_O_Å": 1.64, "between_those_O_Å": 2.64, "nearest_O's_metals": "In at 2.30 Å (6 O), In at 2.60 Å (6 O)", "other_H_Å": 1.568, "Bader_charge_e": 0.63}, {"nearest_O_Å": 1.027, "next_O_Å": 1.57, "between_those_O_Å": 2.58, "nearest_O's_metals": "In at 2.30 Å (6 O), In at 2.60 Å (6 O)", "other_H_Å": 1.568, "Bader_charge_e": 0.63}], "from_the_chosen_site_Å": 2.96, "film's_change": {"furthest_move": "O by 0.34 Å", "bonds_broken": "1 In–O", "bonds_made": "1 In–O"}, "atoms_within_3.5_Å_xyz": "O 0.00 0.00 0.00; H -0.60 -0.33 -0.75; H -0.32 0.97 0.09; In -0.06 -1.70 1.56; O -0.86 2.43 -0.07; In 2.17 0.97 1.04; O -1.76 -0.99 -1.69; O 1.83 -0.88 2.05; O -2.87 0.05 0.89; O 2.21 1.84 -0.94; O 0.42 -2.98 -0.32; O 0.75 1.95 2.31; O -0.92 -0.62 3.20; In -2.89 1.80 -0.06; In -0.40 -2.60 -2.30", "its_own_atoms'_wavenumbers_cm⁻¹": [2874, 2558, 1713, 1052, 928, 861, 366, 232, 209], "formation_energy_eV": {"r²SCAN": -1.24, "HSE06": -0.9, "DD-PBE0": -0.92, "HISS": -1.01, "HSE06, relaxed": -0.94}, "to_add_for_a_free_energy_eV": {"against": "0.01 bar of H₂O", "100 °C": 0.82}}}], "two_hydroxyls_over_the_whole_molecule_eV": {"r²SCAN": -0.28, "HSE06": -0.32, "DD-PBE0": -0.32, "HISS": -0.4, "HSE06, relaxed": -0.28}, "note_on_the_runs": "A run of rough relaxations has up to four, with the time of all and the steps of the longest.", "run_times": ["rough r²SCAN relaxations of a search, in our DFT code, 45 runs (168 to 171 atoms): 58 to 3,188 s each on 4 vCPUs (AMD EPYC, Intel Xeon).", "relaxations with a learned potential, and not DFT (171 atoms): 7 s on one shared H100.", "r²SCAN relaxation and single point, in our DFT code, 3 runs (168 to 171 atoms): 212 to 307 s each on 8 vCPUs (AMD EPYC).", "single points in HSE06, DD-PBE0, HISS, with the search for lower states, in our DFT code, 2 runs (171 atoms): 41 to 49 s each on one H100.", "HSE06 relaxation and single point, in our DFT code, 2 runs (171 atoms): 26 to 31 s each on one H100.", "r²SCAN force constants by finite differences, in our DFT code, 3 runs (168 to 171 atoms): 210 to 1,153 s each on 8 vCPUs (AMD EPYC, Intel Xeon).", "the molecule H₂O in each method, with its modes, in our DFT code (3 atoms): 147 s on 8 vCPUs (AMD EPYC).", "single points in HSE06, DD-PBE0, HISS, with the search for lower states, in our DFT code (168 atoms): 57 s on one H200.", "HSE06 relaxation and single point, in our DFT code (168 atoms): 25 s on one H200.", "single points in r²SCAN, HSE06, DD-PBE0, HISS, with the search for lower states, in our DFT code (168 atoms): 126 s on one H200.", "single points in HSE06, with the search for lower states, in our DFT code (168 atoms): 40 s on one H200."]}